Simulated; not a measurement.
{"formula": "La3YO6", "space_group": "R-3", "property": "vacancy", "of": {"defect": "O vacancy", "site": ["O", "18f", 0.0303, 0.2121, 0.4056], "charge": 0}, "method": {"name": "r²SCAN supercell, relaxed in a fixed cell", "program": "dft", "known_error": "In 25 pure metals the vacancy's energy was 0.3 eV from the measured one on average and up to 1.1 eV off, and O's in twelve oxides 0.8 eV and up to 1.9; no alloy or metallic compound was checked, and of magnetic compounds only two oxides, whose O vacancies were 0.3 and 0.9 eV too high."}, "notes": ["It is in a supercell of 60 atoms that repeats every 10.1 Å.", "In the compound the chemical potential of O is at most its element's, and wherever it is lower, the vacancy costs less by as much.", "Only the neutral defect was calculated, though in a crystal with a gap a charged one may cost less.", "An element's sites are numbered in the order in which the structure lists them.", "The remaining notes are on the crystal's structure and ground state.", "The gap in r²SCAN is typically 20 to 30% too narrow, by our tests."], "caution": "The crystal's structure or ground state is in some doubt; see the notes after the results.", "structure": {"cell": {"a": 10.145, "c": 11.787}, "sites": [["La", "18f", 0.0384, 0.2661, 0.2089], ["Y", "3a", 0, 0, 0], ["Y", "3b", 0, 0, 0.5], ["O", "18f", 0.0274, 0.1845, 0.8776], ["O", "18f", 0.0303, 0.2121, 0.4056]], "relaxed_in": "r²SCAN", "starting_structure": "a calculated one from the Alexandria database"}, "values": {"formation_energy_with_its_atom_put_in_its_element_eV": 6.75, "the_same_with_no_atom_moved_eV": 6.95, "element_as": "O₂ molecules", "change_of_net_moment_muB": 0.0}, "ground_state": {"method": "r²SCAN", "program": "dft", "energy_above_hull_meV_per_atom": 4, "magnetic_order": "none"}, "notes_on_the_results": {"notes": ["Of the sites that DFT relaxed, the cheapest is O2.", "Relaxing moves the nearest atoms: 1 Y by 0.09 Å outwards; 3 La by 0.09 Å outwards on average.", "The crystal's gap in r²SCAN is 4.32 eV, and the vacancy leaves 2.0 electrons in it, about 3.4 eV above the valence band.", "A learned potential (PET-OMat) gave DFT its first guesses, and found no other low minimum by pushing the atoms around this vacancy. Also relaxed: O1, 0.14 eV higher (its largest move is La's 0.09 Å and its highest filled level lies about 3.4 eV above the valence band).", "The remaining notes are on the crystal's structure and ground state.", "Learned potentials relaxed some other structures of this formula and put them higher, and DFT didn't calculate them, so one may still be lower."]}, "run_times": {"this_property": ["The learned potential PET-OMat, relaxations of a supercell with a vacancy (59 atoms, 2 defect positions): 34 s on 16 vCPUs (AMD EPYC).", "r²SCAN relaxation in a fixed cell, 3 runs (9 k-points): from 43 s to 47 s (both of those: 59 atoms, 6 steps) on 16 vCPUs (AMD EPYC), summing to 2.2 min.", "r²SCAN single point, 8 runs (59 atoms): from 20 s (9 k-points) to 4.2 min (9 k-points, spin-polarised) on 16 vCPUs (AMD EPYC), summing to 14 min.", "r²SCAN single point, 2 runs (20 atoms): 12 s (27 k-points) and 18 s (54 k-points) on 4 vCPUs (AMD EPYC).", "Together these used 4.5 vCPU-hours.", "Its runs, timed or not, include those on the perfect crystal, but not any shared ones behind its element's energy."]}}